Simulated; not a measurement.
{"formula": "Y4ZnSe2", "space_group": "C2/m", "property": "Bader charges", "method": {"name": "r²SCAN+rVV10, with Bader's analysis of the density", "program": "our DFT code", "known_error": "In our tests on over 100 crystals, our DFT code's and VASP's mean charges of an element differed by 0.01 e in the median, and by about 0.3 e at most, in perchlorates, where our DFT code's match a calculation with all the electrons."}, "notes": ["Sites are numbered by element in the order of the structure's list, and are given only where an element's atoms differ by 0.05 e or more.", "A Bader charge is not an oxidation state: in a salt it's usually smaller, and in an alloy it also counts how the atoms share the space.", "Our own script averages the atoms' charges, and gives any maximum of the density on a bond between two like atoms of a non-metal or metalloid to those atoms.", "Electrons between the atoms, as in an electride, count as an atom's unless the density has a maximum there."], "structure": {"cell": {"a": 14.732, "b": 3.97, "c": 6.991, "beta": 117.67}, "sites": [["Y", "4i", 0.1157, 0, 0.766], ["Y", "4i", 0.3783, 0, 0.6878], ["Zn", "2a", 0, 0, 0], ["Se", "4i", 0.2448, 0, 0.2345]], "relaxed_in": "r²SCAN+rVV10", "starting_structure": "a calculated one from the Alexandria database"}, "values": {"mean_charges_e": {"Y": 1.36, "Zn": -2.14, "Se": -1.64}, "charges_of_unlike_sites_e": {"Y1": 1.26, "Y2": 1.45}, "mean_basin_volumes_Å3": {"Y": 20.7, "Zn": 35.8, "Se": 31.2}}, "ground_state": {"method": "r²SCAN+rVV10", "program": "our DFT code", "energy_above_hull_meV_per_atom": 106, "magnetic_order": "none"}, "run_times": {"this_property": ["Our DFT code, r²SCAN+rVV10 single point with Bader charges (7 atoms, 512 k-points): 23 s on 16 vCPUs (Intel Xeon)."]}}